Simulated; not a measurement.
{"formula": "Ca2ScIr7P3", "space_group": "Cm", "property": "relaxed structure and formation energy", "method": {"name": "r²SCAN", "program": "our DFT code", "known_error": "On compounds other than oxides and halides in our tests, it missed measured formation enthalpies by 0.06 eV per atom and volumes by 1.6% on average. Its competing phases and elements may have used any of our builds. Put on one zero, their energies agreed within 0.13 meV per atom in nine of ten, but about one magnetic run in fifty ended in another state."}, "notes": ["A learned potential took the relaxation's first steps, and DFT finished it. No distortion of lower symmetry was looked for, except any that an order of spins or orbitals brings, so the crystal may be unstable against one.", "The values with spin–orbit coupling rest on a further run, with no atom moved. All the others leave it out. In our tests on six compounds, our DFT code and VASP differed by 0.01 eV per atom on average in the coupling's effect on the formation energy.", "The hull is built from a list of measured and predicted phases of these elements, in the same method. Most of those were relaxed by a learned potential and then loosely by DFT, which in a few left the potential's cell as it was.", "In our tests the cohesive energies of 22 transition metals missed by 0.4 eV per atom on average, and a compound carries its elements' errors in proportion.", "The states at the Fermi level are averaged over about 0.1 eV.", "A label such as Ca1 counts that element's sites, in the structure's order.", "Our list of phases has no other structure of this formula, so none was compared."], "values": {"formation_energy_eV_per_atom": -0.871, "energy_above_hull_meV_per_atom": 7, "cohesive_energy_eV_per_atom": 6.12, "band_gap_eV": 0.0, "states_at_fermi_level_per_eV_per_atom": 0.53, "unenhanced_sommerfeld_coefficient_mJ_per_K2_per_mol_of_atoms": 1.24, "density_g_per_cm3": 12.42, "volume_Å3_per_atom": 16.08, "magnetic_order": "none", "formation_energy_with_spin_orbit_eV_per_atom": -0.855, "band_gap_with_spin_orbit_eV": 0.0, "states_at_fermi_level_with_spin_orbit_per_eV_per_atom": 0.55, "dimensions_of_bonding": 3, "is_polar": true, "nearest_neighbours_Å": {"Ir–P": 2.23, "Ca–P": 2.75, "Sc–Ir": 2.77, "Ir–Ir": 2.78}, "neighbours": {"Ca1": "5 P (1 at 2.75, 2 at 2.97 and 2 at 2.98 Å) and 6 Ir (2 at 2.97, 2 at 3.00 and 2 at 3.07 Å) [1 more P at 3.47 Å]", "Ca2": "6 P (2 at 3.00, 2 at 3.01 and 2 at 3.02 Å) and 9 Ir at 3.04 to 3.22 Å [CaP₆ trigonal prism]", "Sc": "12 Ir at 2.77 to 2.83 Å [cuboctahedron]", "Ir1, Ir2, Ir4 and Ir6": "2 P at 2.35 to 2.43 Å (113 to 115° apart), 6 Ir at 2.78 to 2.83 Å, 2 Sc at 2.77 to 2.83 Å and 2 Ca at 2.97 to 3.08 Å", "Ir3": "3 P (2 at 2.28 and 1 at 2.38 Å) and 2 Ir at 2.95 Å [IrP₃, with angles of 110 and 120°]", "Ir5": "8 Ir at 2.78 to 2.82 Å and 4 Sc at 2.83 Å", "Ir7": "3 P (1 at 2.23, 1 at 2.24 and 1 at 2.36 Å) and 2 Ir at 2.95 Å [IrP₃ trigonal plane]", "P1 and P2": "5 Ir at 2.35 to 2.43 Å and 4 Ca at 2.97 to 3.02 Å", "P3": "4 Ir (1 at 2.23, 1 at 2.24 and 2 at 2.28 Å) and 3 Ca (1 at 2.75 and 2 at 3.01 Å)"}, "shortest_distances_of_other_pairs_Å": {"Ca–Ca": 3.95, "Sc–Sc": 3.95}, "lowest_mixture_of_other_formulas": [{"formula": "CaIrP", "space_group": "P2_13", "share_of_atoms": 0.33, "formation_energy_eV_per_atom": -1.132, "structure_is_by_analogy": true}, {"formula": "ScIr7", "space_group": "Fm-3m", "share_of_atoms": 0.264, "formation_energy_eV_per_atom": -0.389, "structure_is_from": "Alexandria"}, {"formula": "Ca4Ir8P7", "space_group": "P2_1/m", "share_of_atoms": 0.209, "formation_energy_eV_per_atom": -1.003, "structure_is_from": "the Materials Project"}, {"formula": "Sc2Ir5P2", "space_group": "P4/mmm", "share_of_atoms": 0.198, "formation_energy_eV_per_atom": -0.974, "structure_is_from": "Alexandria"}], "energy_above_that_mixture_meV_per_atom": 7}, "structure": {"cell": {"a": 26.217, "b": 3.948, "c": 4.065, "beta": 96.51}, "sites": [["Ca", "2a", 0, 0, 0], ["Ca", "2a", 0.3236, 0, 0.2333], ["Sc", "2a", 0.1602, 0, 0.1181], ["Ir", "2a", 0.0848, 0, 0.5626], ["Ir", "2a", 0.2355, 0, 0.6727], ["Ir", "2a", 0.4438, 0, 0.5069], ["Ir", "2a", 0.5852, 0, 0.0632], ["Ir", "2a", 0.6599, 0, 0.618], ["Ir", "2a", 0.7349, 0, 0.1721], ["Ir", "2a", 0.8753, 0, 0.7728], ["P", "2a", 0.5348, 0, 0.5236], ["P", "2a", 0.7846, 0, 0.7076], ["P", "2a", 0.9111, 0, 0.2979]], "relaxed_in": "r²SCAN", "before_relaxation": {"source": "a guess, made by putting other elements into another crystal's structure, and relaxing or resizing it with learned potentials", "space_group": "Cm", "cell": {"a": 26.243, "b": 3.972, "c": 4.053, "beta": 96.69}, "sites": [["Ca", "2a", 0, 0, 0], ["Ca", "2a", 0.323, 0, 0.2407], ["Sc", "2a", 0.16, 0, 0.1269], ["Ir", "2a", 0.0849, 0, 0.5686], ["Ir", "2a", 0.235, 0, 0.6813], ["Ir", "2a", 0.4448, 0, 0.503], ["Ir", "2a", 0.5849, 0, 0.0703], ["Ir", "2a", 0.6597, 0, 0.6267], ["Ir", "2a", 0.7346, 0, 0.1813], ["Ir", "2a", 0.8737, 0, 0.7763], ["P", "2a", 0.5344, 0, 0.5314], ["P", "2a", 0.7849, 0, 0.7191], ["P", "2a", 0.9109, 0, 0.3033]]}}, "notes_on_the_results": {"notes": ["Through its 5 P, Ca1 shares edges with 4 Ca and 6 Ir, and corners with 6 Ca (Ca–P–Ca 130 to 145°) and 12 Ir. Through its 6 P, Ca2 shares faces with 2 Ca, edges with 2 Ca and 9 Ir, and corners with 6 Ca (Ca–P–Ca 130 to 141°) and 10 Ir. Through their 2 P, Ir1, Ir2, Ir4 and Ir6 each share edges with 2 Ca, and corners with 4 Ca and 8 Ir (Ir–P–Ir 72 to 128°). Through its 3 P, Ir3 shares edges with 3 Ca, and corners with 4 Ca and 10 Ir (Ir–P–Ir 82 to 128°). Through its 3 P, Ir7 shares edges with 4 Ca, and corners with 2 Ca and 10 Ir (Ir–P–Ir 82 to 131°). That count leaves out Sc.", "The formation energy is relative to fcc Ca, hcp Sc (ferromagnetic in r²SCAN, unlike the real metal; the moments lower that metal by about 40 meV per Sc atom), fcc Ir and black P (measured enthalpies usually start from red P or else from white P, which lies higher).", "The relaxed crystal is itself among the listed phases, one built by analogy with a form of Ca₂ScPt₇P₃.", "No lower state came from starting with parallel or opposed spins."]}, "run_times": {"relaxation_and_ground_state": ["The learned potential PET-MAD, first guess at the structure, which DFT may not use (13 atoms): 14 s on 4 vCPUs (AMD EPYC).", "Our DFT code, r²SCAN single point, 3 runs (13 atoms): from 22 s (200 k-points, light settings) to 28 s (196 k-points, light settings) on 4 vCPUs (AMD EPYC), summing to 78 s.", "Our DFT code, r²SCAN single point, 13 runs: from 11 s (13 atoms, 196 k-points, spin-polarised, light settings) to 45 s (26 atoms, 100 k-points, spin-polarised, light settings) on 16 vCPUs (AMD EPYC), summing to 4.3 min.", "Our DFT code, r²SCAN relaxation (13 atoms, 200 k-points, 6 steps): 22 s on 16 vCPUs (AMD EPYC).", "Our DFT code, r²SCAN single point with band energies (13 atoms, 240 k-points, bands at 298 k-points): 38 s on 16 vCPUs (AMD EPYC).", "Our DFT code, r²SCAN single point with density of states (13 atoms, 100 k-points, 800-point k-mesh for the density of states): 22 s on 16 vCPUs (AMD EPYC).", "Our DFT code, r²SCAN+SOC single point with density of states (13 atoms, 100 k-points, 800-point k-mesh for the density of states): 90 s on 16 vCPUs (AMD EPYC).", "Together these used 2.0 vCPU-hours."]}}